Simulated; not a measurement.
{"formula": "La7Co2In2", "space_group": "Cmmm", "property": "orbital make-up of the electronic states", "method": {"name": "r²SCAN, with Löwdin's projections of the states", "program": "our DFT code", "known_error": "In our tests on 61 crystals, our DFT code and VASP agreed within 0.05 eV on a centre and 1 point on a share nine times in ten, but another choice of orbitals often changes a share by 10 to 60% of itself, and typically moves a centre by 0.1 eV, or by 0.3 for an early metal's d and 0.7 for a metal's p."}, "notes": ["Our DFT code projects the states on free atoms' orbitals, made orthogonal by Löwdin's method, and our own script averages over energy, so counts and shares are approximate.", "A shell's centre is the mean energy of the middle 80% of its filled states, over all its element's atoms, and its marks are the means around their 10% and 90% points. Its count includes its share of the bonds, so a formally empty shell has one too.", "Energies are from the Fermi level, and states are counted down to −12 eV, or −17 for La 5d, In 5s and In 5p. A shell may have gaps between its marks, so its centre is a mean and needn't be a level. Weight in a distant band can pull a mark far out, and the centre too.", "Densities of states are of both spins, and are converged to about 5%, except beside narrow peaks and in dips. Those at the Fermi level are averaged over about 0.1 eV, so beside a steep edge they take in its tail.", "The rest of the states lies in shells that aren't named, such as most elements' outer s, or in no orbital, as between the atoms. Most metals' empty p shells aren't projected on, so their neighbours' counts and shares take in part of that weight.", "The d shell of La is wide enough to take in part of the neighbours' states, so its weight in the filled states and at the Fermi level can be too high.", "The f shell of La is empty in the free atom, so its count is mixed in from other states, and its weight in the filled states and at the Fermi level depends much on the projection.", "These states are calculated without spin–orbit coupling, which would split In 5p.", "The remaining notes are on the crystal's structure and ground state.", "r²SCAN puts the magnetic metals Cr, Fe and Co too low in energy beside many of their compounds, so one that has been made can seem unstable, most of all where that element is among its competing phases."], "values": {"filled_shells": {"La 5d": {"electrons_per_atom": 2.2, "centre_eV": -1.38, "lower_mark_eV": -3.1, "upper_mark_eV": -0.2}, "La 4f": {"electrons_per_atom": 0.2, "centre_eV": -1.18, "lower_mark_eV": -2.2, "upper_mark_eV": -0.2}, "Co 3d": {"electrons_per_atom": 7.9, "centre_eV": -1.63, "lower_mark_eV": -2.1, "upper_mark_eV": -1.0}, "In 5s": {"electrons_per_atom": 1.2, "centre_eV": -5.38, "lower_mark_eV": -6.3, "upper_mark_eV": -3.7}, "In 5p": {"electrons_per_atom": 2.2, "centre_eV": -1.37, "lower_mark_eV": -3.8, "upper_mark_eV": -0.4}}, "states_at_the_fermi_level_per_eV_per_atom": 1.01, "mean_states_per_eV_per_atom_in_ranges_from_the_fermi_level": {"−1.5 to 0 eV": 1.14, "−0.3 to 0 eV": 1.04, "0 to 0.3 eV": 0.89, "0 to 1.5 eV": 1.21}, "shares_at_the_fermi_level_percent": {"La 5d": 64, "In 5p": 10, "Co 3d": 7, "La 4f": 7, "In 5s": 1, "the rest": 11}, "states_at_the_fermi_level_per_eV_per_atom_of_its_element": {"La 5d": 1.01, "La 4f": 0.11, "Co 3d": 0.41, "In 5s": 0.034, "In 5p": 0.57}}, "structure": {"cell": {"a": 8.168, "b": 11.691, "c": 7.202}, "sites": [["La", "2a", 0, 0, 0], ["La", "4l", 0, 0.5, 0.2261], ["La", "8m", 0.25, 0.25, 0.2401], ["Co", "4i", 0, 0.2846, 0], ["In", "4h", 0.1716, 0, 0.5]], "relaxed_in": "r²SCAN", "starting_structure": "a calculated one from the Alexandria database"}, "ground_state": {"method": "r²SCAN", "program": "our DFT code", "energy_above_hull_meV_per_atom": 119, "magnetic_order": "none"}, "notes_on_the_results": {"notes": ["Within 1.5 eV of the Fermi level the density of states, per eV and atom and averaged over about 0.1 eV, is highest (2.25) at the lower end of that range. Within 1.5 eV of the Fermi level it is lowest (0.71) at −0.65 eV."]}, "run_times": {"this_property": ["Our DFT code, r²SCAN single point with density of states (11 atoms, 180 k-points, 900-point k-mesh for the density of states): 86 s on 16 vCPUs (Intel Xeon)."]}}